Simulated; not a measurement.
{"formula": "GdCu5", "space_group": "P6/mmm", "property": "magnetic moments under pressure", "method": {"name": "r²SCAN, from cells of slightly less and more volume with the shape and atoms relaxed, at 0 K", "program": "dft", "known_error": "In our tests of r²SCAN on three strongly magnetic metals, the net moment's fall with pressure was within 12% of the measured one in two of them, but three times too small in YFe₂, and in 29 crystals whose d ln m/d ln V was 1 or more, another meta-GGA found no magnetic order in half, and typically differed by a factor of two in the rest."}, "notes": ["The remaining notes are on the crystal's structure and ground state.", "r²SCAN can choose the wrong magnetic order in a metal."], "caution": "The crystal's structure or ground state is in some doubt; see the notes after the results.", "values": {"log_moment_slope_with_log_volume": -0.04, "hydrostatic_bulk_modulus_GPa": 120}, "structure": {"cell": {"a": 5.024, "c": 4.031}, "sites": [["Gd", "1a", 0, 0, 0], ["Cu", "2c", "1/3", "2/3", 0], ["Cu", "3g", 0.5, 0, 0.5]], "relaxed_in": "r²SCAN", "starting_structure": "a measured one from the Crystallography Open Database"}, "ground_state": {"method": "r²SCAN", "program": "dft", "energy_above_hull_meV_per_atom": 0, "magnetic_order": "ferromagnetic"}, "notes_on_the_results": {"notes": ["With 2% less and more volume (steps of 0.02 in ln V), and the shape and atoms relaxed, in the same magnetic order, the pressure changes by +2.52 and −2.29 GPa, which is a bulk modulus of 120 GPa. Each 1% of volume changes a by 0.38% and c by 0.24%.", "The integral of the spin density's size, which is 1.25 μB per atom, changes by +0.08% when squeezed and by −0.07% when stretched, so d ln m/d ln V is −0.04. The net moment changes by +0.009 and −0.009 μB per formula unit.", "The remaining notes are on the crystal's structure and ground state.", "Learned potentials relaxed some other structures of this formula and put them higher, and DFT didn't calculate them, so one may still be lower."]}, "run_times": {"this_property": ["r²SCAN relaxation in a fixed cell, 5 runs (6 atoms, 1,200 k-points, spin-polarised, 1 step): 12 to 17 s each on 16 vCPUs (AMD EPYC), summing to 71 s."]}}